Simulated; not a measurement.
{"material": "amorphous SiO₂/largely crystalline HfO₂ with an oxide layer of 75% Yb and 25% In", "family": "dipole layers between amorphous silica and largely crystalline hafnia", "design": {"dopant": "Yb", "codopant": "In", "share": 25}, "added_cations_1e14_per_cm2": {"In": 1.81, "Yb": 5.44}, "method": "Learned potentials made this structure. NEP89 quenched the two films, and PET-MAD relaxed them, and then, with every mass set to 25 u, melted the middle of the stack at 5000 K, held it at 3200 K for 4.5 ps, cooled it to 1400 K in 9 ps and then to 100 K, and relaxed it. r²SCAN in VASP at 420 eV (PAW, Γ point, dipole correction) then relaxed it for up to 12 steps, towards 0.12 eV/Å. Atoms tagged 0 stayed where the potentials put them, and those tagged 2 moved as one body. A threshold shift is the vacuum step of a blank, which is the same stack with a layer of HfO₂, less this stack's. The learned potential is poor for open 4f shells, so it melted Lu in place of Yb, and only the DFT relaxation tells the two apart. There Yb is trivalent, with its 4f electrons held in the core, so their levels are left out of the gap. Our DFT code has no PAW file of Eu, Gd or Yb with 4f in the core, so VASP calculated these cells. The undoped ones are our DFT code's.", "check_against_measurements": "This method missed its check: for six elements, differences between mean shifts were 0.32 V off, where 0.25 was allowed and predicting no change gives 0.44. That supports a large change's direction, and not its size. The other quantities are unchecked. No measured shift was compared for In. No measured shift was compared for Yb.", "limits": "There is no silicon channel, gate metal or fixed charge, and the layer was put at the interface by hand. The potentials have no explicit long-range electrostatics. PET-MAD's energies favour large dipoles more than r²SCAN's do, so it probably exaggerates differences between layers. The slab's free faces can set its gap. The melt's height is fixed by an assumed volume for each oxide, which the added thickness mostly repeats.", "note": "This is one small glass. Its step scatters from glass to glass by 0.6 to 1.2 V, depending on the layer, so only the mean of many is a prediction. A state's shares are of its weight inside VASP's PAW spheres, and another division would give other shares.", "zero_of_the_shifts": "The blank only adds HfO₂ to HfO₂, which should shift nothing, yet its vacuum step lies 0.26 ± 0.05 V from that of the stack with no layer, for an unknown cause. So the zero of these shifts is unsure by about that much, and those from the blank were mostly more negative than the measured ones. This layer's mean shift is negative from the blank and positive from the stack with no layer, so the calculation doesn't show which way it moves a threshold.", "threshold_shift_of_all_cells_V": {"mean": -0.165, "standard_error": 0.072, "cells": 125, "mean_from_the_stack_with_no_layer": 0.103}, "r2SCAN": {"vacuum_step_hafnia_less_silica_eV": -1.037, "slab_gap_eV": 3.202, "highest_filled_state_shares": {"O": 0.91, "Si": 0.0, "Hf": 0.0, "Yb": 0.08, "In": 0.0}, "lowest_empty_state_shares": {"O": 0.36, "Si": 0.0, "Hf": 0.17, "Yb": 0.08, "In": 0.38}, "threshold_shift_V": -0.817, "largest_force_left_eV_per_angstrom": 0.099, "dopants": {"In": {"effective_coordination_number": 5.0, "oxygen_bond_angstrom": 2.176, "share_of_its_oxygens_on_Si": 0.11, "share_of_its_oxygens_on_Hf": 0.89}, "Yb": {"effective_coordination_number": 5.19, "oxygen_bond_angstrom": 2.192, "share_of_its_oxygens_on_Si": 0.67, "share_of_its_oxygens_on_Hf": 0.33}}, "Si_O_Si_bridges": 41, "oxygens_on_one_Si": 14, "O_O_bonds": 0}, "structure_from_the_learned_potentials": {"cell_angstrom": [10.5, 10.5, 29.0], "elements": "O O O O O O O O O O Si O O Si O Si O Si Si Si O O Si O Si Si O O O O O O O O O Si Si Si Si O O O O Si Si Si Si O O O O O O Si O Si Si Si O Si Si O O O Si O O O O O O O Hf O O Hf O O O Hf Hf O Hf O Hf Hf Hf Hf O Hf O O Hf O O O Hf Hf Hf O O O O O O O O O O O O Hf Hf O Hf Hf O O O Hf O O Hf O O O O O Hf O O O O O O Hf O O Hf O O O O Hf Yb O O O Yb O O Yb O O Yb In O O In O Yb Yb O O", "tags": "00000010100110011001011100111000000101111111001101010010101110101011111111121122221111221121212211222221111222121122121111112121212212212211222211111111111111111111", "positions_angstrom": [[5.554, 1.892, 6.212], [6.562, 4.452, 5.704], [10.26, 9.547, 7.65], [0.335, 1.472, 8.769], [4.855, 10.169, 7.577], [3.696, 0.195, 5.236], [0.057, 5.77, 13.537], [0.95, 10.071, 5.323], [2.221, 5.455, 12.178], [6.982, 8.707, 7.678], [5.445, 3.518, 6.507], [0.218, 0.537, 13.575], [3.784, 3.49, 11.278], [2.313, 3.588, 6.14], [0.058, 5.784, 7.915], [3.419, 7.276, 9.459], [2.585, 1.467, 14.21], [0.138, 5.9, 6.301], [1.889, 1.726, 8.372], [0.068, 4.352, 14.556], [4.656, 7.613, 8.482], [1.989, 6.943, 8.776], [1.26, 1.748, 13.286], [7.954, 3.423, 9.424], [2.177, 0.62, 5.696], [10.296, 10.442, 8.978], [5.106, 6.079, 12.346], [8.57, 7.368, 16.167], [8.575, 1.907, 11.658], [8.821, 9.131, 5.619], [3.919, 3.954, 6.049], [5.776, 3.847, 8.097], [0.394, 7.495, 5.951], [2.238, 0.575, 7.305], [6.264, 9.827, 5.436], [5.792, 0.267, 10.983], [7.304, 8.705, 6.064], [3.205, 1.967, 11.049], [0.921, 5.806, 9.261], [1.004, 7.881, 12.231], [8.792, 0.504, 9.486], [6.614, 5.65, 10.157], [3.01, 8.473, 10.458], [2.967, 4.823, 10.862], [7.601, 5.665, 6.147], [6.919, 4.729, 8.901], [9.517, 8.588, 15.65], [6.491, 10.439, 12.392], [7.612, 5.646, 7.769], [3.893, 5.894, 10.126], [9.173, 5.46, 5.7], [2.342, 9.958, 12.424], [2.057, 3.175, 7.688], [10.387, 9.056, 6.107], [0.6, 9.683, 10.219], [5.102, 0.3, 6.093], [6.6, 6.066, 11.75], [5.566, 8.991, 8.443], [1.769, 4.506, 9.792], [1.735, 9.054, 11.294], [8.039, 1.909, 10.103], [7.103, 7.134, 5.61], [7.538, 7.292, 12.215], [1.957, 2.213, 5.274], [0.806, 6.281, 12.151], [1.336, 4.87, 5.79], [5.667, 9.495, 9.982], [7.318, 4.837, 12.623], [1.766, 1.951, 11.747], [0.099, 6.12, 10.663], [2.992, 1.586, 9.518], [6.471, 1.45, 10.121], [5.445, 5.876, 16.729], [6.891, 1.693, 18.05], [8.277, 7.123, 20.034], [1.282, 7.301, 22.231], [5.842, 2.752, 13.69], [6.701, 6.829, 18.087], [8.282, 5.936, 23.707], [10.032, 4.636, 23.336], [4.785, 2.052, 22.234], [4.785, 5.933, 23.703], [10.052, 5.946, 19.608], [8.343, 1.885, 20.133], [1.042, 3.422, 17.753], [1.355, 8.529, 17.81], [6.53, 9.885, 23.333], [6.535, 4.64, 23.334], [0.451, 3.149, 13.545], [6.409, 5.664, 19.654], [6.531, 8.412, 21.941], [1.21, 1.889, 20.135], [1.282, 2.05, 22.235], [1.236, 7.049, 20.186], [1.281, 8.741, 23.756], [8.28, 0.683, 23.711], [6.366, 0.374, 19.485], [10.033, 0.662, 19.644], [10.03, 9.887, 23.334], [3.033, 3.162, 21.95], [10.033, 3.162, 21.948], [8.279, 8.742, 23.753], [4.786, 3.492, 23.76], [1.225, 10.03, 19.178], [2.528, 9.855, 16.793], [4.839, 1.796, 20.079], [4.841, 6.99, 20.196], [4.779, 0.683, 23.706], [10.032, 8.412, 21.944], [3.032, 8.413, 21.944], [4.726, 7.619, 16.376], [8.282, 7.3, 22.229], [2.994, 0.932, 19.539], [9.072, 8.691, 14.104], [4.781, 7.301, 22.229], [3.034, 4.636, 23.336], [2.771, 7.275, 18.06], [1.283, 5.932, 23.704], [4.454, 10.152, 18.857], [8.148, 8.232, 18.176], [1.556, 4.72, 19.138], [7.998, 1.062, 14.488], [3.061, 6.083, 19.595], [8.341, 9.901, 19.446], [8.283, 3.493, 23.761], [4.125, 9.606, 14.717], [10.03, 5.884, 21.749], [4.35, 4.339, 15.93], [8.282, 2.05, 22.236], [9.801, 4.565, 18.073], [1.282, 3.49, 23.764], [3.025, 0.634, 21.75], [6.423, 5.772, 15.034], [3.032, 5.885, 21.75], [10.028, 0.634, 21.751], [4.513, 9.521, 16.719], [4.782, 8.741, 23.757], [6.53, 0.635, 21.75], [8.3, 3.273, 18.578], [4.567, 4.953, 18.719], [1.279, 0.682, 23.708], [6.534, 5.884, 21.746], [6.535, 3.163, 21.947], [3.031, 9.888, 23.334], [7.913, 2.984, 13.419], [5.257, 1.047, 16.1], [4.376, 0.962, 11.571], [8.171, 4.609, 20.008], [8.669, 10.379, 12.893], [0.636, 8.422, 15.778], [6.678, 4.217, 17.792], [4.8, 0.906, 13.875], [10.098, 7.532, 18.27], [9.114, 9.764, 16.736], [2.01, 9.782, 14.541], [4.878, 2.883, 17.368], [2.881, 2.297, 18.006], [10.011, 1.996, 18.042], [7.409, 0.546, 16.34], [6.548, 9.556, 17.618], [5.064, 4.648, 13.853], [8.205, 6.443, 14.092], [8.979, 4.322, 14.814], [0.976, 4.204, 15.886]]}, "structure_after_r2SCAN": {"cell_angstrom": [10.5, 10.5, 29.0], "elements": "O O O O O O O O O O Si O O Si O Si O Si Si Si O O Si O Si Si O O O O O O O O O Si Si Si Si O O O O Si Si Si Si O O O O O O Si O Si Si Si O Si Si O O O Si O O O O O O O Hf O O Hf O O O Hf Hf O Hf O Hf Hf Hf Hf O Hf O O Hf O O O Hf Hf Hf O O O O O O O O O O O O Hf Hf O Hf Hf O O O Hf O O Hf O O O O O Hf O O O O O O Hf O O Hf O O O O Hf Yb O O O Yb O O Yb O O Yb In O O In O Yb Yb O O", "tags": "00000010100110011001011100111000000101111111001101010010101110101011111111121122221111221121212211222221111222121122121111112121212212212211222211111111111111111111", "positions_angstrom": [[5.554, 1.892, 6.212], [6.562, 4.452, 5.704], [10.26, 9.547, 7.65], [0.335, 1.472, 8.769], [4.855, 10.169, 7.577], [3.696, 0.195, 5.236], [0.042, 5.89, 13.522], [0.95, 10.071, 5.323], [2.21, 5.483, 12.16], [6.982, 8.707, 7.678], [5.445, 3.518, 6.507], [0.186, 0.692, 13.504], [3.774, 3.519, 11.268], [2.313, 3.588, 6.14], [0.058, 5.784, 7.915], [3.414, 7.287, 9.45], [2.562, 1.664, 14.081], [0.138, 5.9, 6.301], [1.889, 1.726, 8.372], [0.016, 4.491, 14.538], [4.656, 7.613, 8.482], [1.976, 6.968, 8.773], [1.206, 1.917, 13.206], [7.962, 3.442, 9.388], [2.177, 0.62, 5.696], [10.296, 10.442, 8.978], [5.108, 6.241, 12.24], [8.445, 7.616, 16.046], [8.56, 1.984, 11.616], [8.821, 9.131, 5.619], [3.919, 3.954, 6.049], [5.776, 3.847, 8.097], [0.394, 7.495, 5.951], [2.238, 0.575, 7.305], [6.264, 9.827, 5.436], [5.772, 0.301, 10.951], [7.304, 8.705, 6.064], [3.173, 2.001, 11.028], [0.903, 5.836, 9.26], [1.053, 7.933, 12.21], [8.792, 0.509, 9.491], [6.6, 5.699, 10.107], [3.029, 8.494, 10.449], [2.935, 4.836, 10.837], [7.601, 5.665, 6.147], [6.919, 4.729, 8.901], [9.448, 8.804, 15.56], [6.464, 10.514, 12.37], [7.612, 5.646, 7.769], [3.866, 5.88, 10.08], [9.173, 5.46, 5.7], [2.307, 10.08, 12.361], [2.057, 3.175, 7.688], [10.387, 9.056, 6.107], [0.604, 9.682, 10.195], [5.102, 0.3, 6.093], [6.607, 6.196, 11.669], [5.566, 8.991, 8.443], [1.727, 4.518, 9.785], [1.756, 9.104, 11.267], [8.035, 1.932, 10.065], [7.103, 7.134, 5.61], [7.562, 7.416, 12.112], [1.957, 2.213, 5.274], [0.812, 6.346, 12.135], [1.336, 4.87, 5.79], [5.668, 9.51, 9.977], [7.314, 4.967, 12.542], [1.697, 2.084, 11.658], [0.091, 6.173, 10.659], [3.0, 1.584, 9.504], [6.468, 1.471, 10.082], [5.391, 6.152, 16.526], [6.786, 2.042, 17.874], [8.16, 7.574, 19.849], [1.155, 7.81, 21.972], [5.829, 2.902, 13.674], [6.619, 7.122, 17.895], [8.154, 6.444, 23.448], [9.905, 5.145, 23.077], [4.657, 2.561, 21.976], [4.657, 6.441, 23.445], [9.945, 6.338, 19.393], [8.235, 2.346, 19.92], [0.934, 3.703, 17.784], [1.236, 8.856, 17.802], [6.403, 10.394, 23.074], [6.407, 5.148, 23.075], [0.374, 3.296, 13.5], [6.248, 6.034, 19.461], [6.403, 8.921, 21.683], [1.068, 2.401, 19.826], [1.154, 2.559, 21.977], [1.144, 7.586, 19.894], [1.153, 9.25, 23.498], [8.153, 1.192, 23.452], [6.224, 0.767, 19.315], [9.86, 1.054, 19.419], [9.903, 10.395, 23.076], [2.906, 3.67, 21.691], [9.905, 3.671, 21.689], [8.152, 9.25, 23.495], [4.658, 4.001, 23.502], [1.076, 10.452, 19.075], [2.399, 10.179, 16.751], [4.706, 2.229, 19.832], [4.725, 7.438, 19.959], [4.651, 1.192, 23.447], [9.905, 8.921, 21.685], [2.905, 8.922, 21.685], [4.727, 7.903, 16.209], [8.154, 7.809, 21.97], [2.854, 1.292, 19.327], [9.112, 8.831, 13.983], [4.654, 7.809, 21.971], [2.906, 5.145, 23.078], [2.748, 7.69, 17.844], [1.155, 6.44, 23.446], [4.329, 10.504, 18.775], [7.992, 8.574, 18.027], [1.421, 5.164, 19.041], [7.964, 1.206, 14.372], [2.969, 6.496, 19.374], [8.209, 10.324, 19.261], [8.156, 4.002, 23.502], [4.003, 9.821, 14.676], [9.902, 6.392, 21.49], [4.255, 4.627, 15.764], [8.155, 2.558, 21.977], [9.727, 4.908, 17.94], [1.154, 3.999, 23.505], [2.897, 1.143, 21.491], [6.379, 5.957, 14.87], [2.905, 6.394, 21.491], [9.9, 1.143, 21.492], [4.37, 9.753, 16.658], [4.654, 9.249, 23.498], [6.402, 1.143, 21.491], [8.173, 3.678, 18.364], [4.449, 5.33, 18.582], [1.152, 1.19, 23.45], [6.406, 6.393, 21.488], [6.407, 3.672, 21.688], [2.903, 10.396, 23.076], [7.898, 3.134, 13.34], [5.128, 1.25, 16.007], [4.362, 1.011, 11.532], [8.042, 5.053, 19.766], [8.65, 10.507, 12.8], [0.559, 8.674, 15.764], [6.533, 4.536, 17.596], [4.774, 1.05, 13.799], [9.946, 7.883, 18.091], [8.981, 10.014, 16.591], [1.918, 9.977, 14.486], [4.771, 3.15, 17.173], [2.78, 2.642, 17.816], [9.833, 2.337, 17.821], [7.3, 0.826, 16.226], [6.394, 9.864, 17.537], [5.009, 4.796, 13.717], [8.188, 6.604, 14.015], [8.919, 4.472, 14.776], [0.922, 4.373, 15.86]]}, "run_times": ["melt and quench of 2 cells with the learned potential PET-MAD, 64 runs (164 atoms): 4,088 to 6,541 s each on 4 vCPUs (AMD EPYC).", "r²SCAN relaxation in VASP, 127 runs (164 atoms): 902 to 9,894 s each on 16 vCPUs (AMD EPYC, Intel Xeon).", "HSE06 single point in VASP, 4 runs (164 atoms): 1,234 to 2,274 s each on 16 vCPUs (AMD EPYC).", "r²SCAN relaxation in VASP, with no result as it passed its time limit: 24,004 s on 16 vCPUs (AMD EPYC)."]}